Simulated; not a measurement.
{"formula": "MgWO4", "space_group": "C2/c", "property": "lattice thermal conductivity", "of": {"temperature_K": 300}, "method": {"name": "the phonons' Boltzmann equation with three-phonon, four-phonon and isotope scattering, and wave-like tunnelling between branches, on forces from r²SCAN+rVV10", "program": "The DFT code, phono3py 4.13 and FourPhonon 1.3, with our own scripts for the force constants", "known_error": "In our test of r²SCAN+rVV10 near 300 K on 14 crystals of layers or chains, and none of molecules, it was typically a factor of 1.4 from the measured value, and mostly too high."}, "notes": ["The crystal is taken as perfectly ordered, and any mixing of its elements on one kind of site, as in a solid solution, would usually lower the conductivity, and greatly if their masses differ widely.", "The conductivity is a mean over directions, for the perfect lattice as it is at 0 K, whether or not that survives to this temperature.", "The force constants were fitted to the forces in 118 randomly displaced supercells, with Born charges found by perturbation theory with r²SCAN.", "Across weak bonds the value is the least sure: in three layered crystals, other random supercells moved it by 11 to 24%, and the ratio of the best direction to the worst by up to 37%.", "The strongest bonds set the cubic forces' share, which says little of a loosely held atom.", "The carriers' medians are weighted by the heat that each mode carries, and that of the free path needn't be the product of the other two. These medians follow whichever modes still carry the heat, so more scattering can raise them.", "The carriers' speed along a direction is only its part that way, and the figures that name no direction are of the mean.", "Branches are counted from the lowest at each wavevector.", "The phonons' mesh has 770 wavevectors, and a listed mode's share of the heat is that of all its equivalent wavevectors together. The modes nearest Γ also stand for the longer waves that the mesh misses, so their shares, and those of the lowest frequencies, depend on the mesh.", "Tunnelling between branches is in the conductivity, and is left out of the shares of the heat and of the medians.", "An element's sites are numbered in the order in which the structure lists them.", "Wavevectors q are in the reciprocal axes of the conventional cell. After ≡ comes the shortest equivalent one.", "The values leave out spin–orbit coupling.", "The remaining notes are on the crystal's structure and ground state.", "In a wide-gap oxide of Ti, V, Nb, Ta, Mo or W, the gap in r²SCAN+rVV10 is typically 0 to 15% below the measured edge of absorption, by our tests."], "caution": "The crystal's structure or ground state is in some doubt; see the notes after the results.", "structure": {"cell": {"a": 6.27, "b": 12.001, "c": 4.829, "beta": 129.65}, "sites": [["Mg", "4e", 0, 0.0942, 0.25], ["W", "4e", 0, 0.5966, 0.25], ["O", "8f", 0.2202, 0.3173, 0.7383], ["O", "8f", 0.2396, 0.4587, 0.227]], "relaxed_in": "r²SCAN+rVV10", "starting_structure": "a calculated one from the Alexandria database"}, "values": {"conductivity_W_per_m_K": 5.2, "conductivity_by_axis_W_per_m_K": {"a": 6.8, "b": 1.7, "c": 7.7}, "principal_conductivities_W_per_m_K": [1.7, 6.1, 7.7], "isotopically_pure_conductivity_W_per_m_K": 5.2, "conductivity_in_100_nm_grains_W_per_m_K": 3.8, "conductivity_by_axis_within_one_100_nm_grain_W_per_m_K": {"a": 5.2, "b": 1.2, "c": 5.7}, "frequency_below_which_heat_is_carried_in_100_nm_grains_cm-1": {"50%": 73, "90%": 334}, "percent_of_heat_by_the_lowest_three_branches_in_100_nm_grains": 66, "lattice_thermal_diffusivity_mm2_per_s": 2.0, "isochoric_heat_capacity_MJ_per_m3_K": 2.56, "heat_carriers": {"median_free_path_nm": 26, "median_speed_km_per_s": 2.7, "median_lifetime_ps": 8.5, "percent_of_heat_capacity_that_carries_half_the_heat": 1.2}, "heat_carriers_along_the_best_direction": {"median_speed_km_per_s": 2.4, "median_lifetime_ps": 8.5, "percent_of_heat_capacity_that_carries_half_the_heat": 0.85}, "heat_carriers_along_the_worst_direction": {"median_speed_km_per_s": 1.4, "median_lifetime_ps": 17, "percent_of_heat_capacity_that_carries_half_the_heat": 0.23}, "frequency_below_which_heat_is_carried_cm-1": {"50%": 59, "90%": 285}, "percent_of_heat_by_frequency_cm-1": {"0 to 50": 35, "50 to 100": 41, "100 to 150": 7, "150 to 200": 1, "200 to 250": 3, "250 to 300": 3, "300 to 350": 2, "350 to 400": 1, "400 to 450": 1, "over 450": 4}, "percent_of_heat_by_branch": {"1": 23, "2": 22, "3": 28, "4": 8, "5": 1, "6": 1, "7 to 36": 15}, "modes_that_carry_the_most_heat": [{"branch": 3, "at": "q = (1/7, 0, −1/11)", "equivalent_wavevectors": 2, "frequency_cm-1": 48, "speed_km_per_s": 5.8, "lifetime_ps": 22, "percent_of_heat": 2.4}, {"branch": 3, "at": "q = (0, 1/5, 1/11)", "equivalent_wavevectors": 4, "frequency_cm-1": 50, "speed_km_per_s": 5.2, "lifetime_ps": 16, "percent_of_heat": 2.4}, {"branch": 2, "at": "q = (0, 0, 1/11)", "equivalent_wavevectors": 2, "frequency_cm-1": 26, "speed_km_per_s": 3.2, "lifetime_ps": 68, "percent_of_heat": 2.3}, {"branch": 3, "at": "q = (1/7, 1/5, −1/11)", "equivalent_wavevectors": 4, "frequency_cm-1": 50, "speed_km_per_s": 5.4, "lifetime_ps": 15, "percent_of_heat": 2.3}, {"branch": 3, "at": "q = (1/7, 1/5, 0)", "equivalent_wavevectors": 4, "frequency_cm-1": 59, "speed_km_per_s": 5.3, "lifetime_ps": 14, "percent_of_heat": 2.0}, {"branch": 3, "at": "q = (0, 0, 1/11)", "equivalent_wavevectors": 2, "frequency_cm-1": 47, "speed_km_per_s": 5.4, "lifetime_ps": 19, "percent_of_heat": 1.9}, {"branch": 3, "at": "q = (0, 1/5, 0)", "equivalent_wavevectors": 2, "frequency_cm-1": 14, "speed_km_per_s": 2.5, "lifetime_ps": 150, "percent_of_heat": 1.9}, {"branch": 3, "at": "q = (1/7, 0, 0)", "equivalent_wavevectors": 2, "frequency_cm-1": 57, "speed_km_per_s": 5.5, "lifetime_ps": 18, "percent_of_heat": 1.7}], "heat_capacity_weighted_anharmonic_linewidth_percent_of_frequency": 2.8, "cubic_forces_at_classical_thermal_displacements_percent_of_harmonic": 14, "four_phonon_percent_of_heat_carrying_phonons_scattering": 9, "tunnelling_percent_of_conductivity": 6}, "ground_state": {"method": "r²SCAN+rVV10", "program": "dft", "energy_above_hull_meV_per_atom": 81, "magnetic_order": "none"}, "notes_on_the_results": {"notes": ["The direction of the lowest principal value lies along b.", "The conductivity would be 9% higher without four-phonon scattering, and 2% lower in the relaxation-time approximation.", "Our own correction for the longest sound waves, which phono3py's mesh samples poorly, gives 12% of the conductivity.", "The grains' walls are taken to scatter every phonon. The conductivity in grains includes 0.34 W/(m K) of tunnelling, which was calculated again with the walls' scattering added to the modes' widths. The values by axis within one grain include tunnelling.", "Tunnelling isn't calculated again for the mean values without four-phonon scattering and with one isotope of each element, but is held at 0.34 W/(m K).", "By the fitted force constants, the lowest optical mode at Γ is 89 cm⁻¹, moving the atoms mostly along a, with 82% of its kinetic energy on W and 11% on O; and the lowest mode of the waves that double the cell, at the zone-boundary point q = (1, 0, 0) ≡ (0, 1, 0), is 44 cm⁻¹, with 72% of its kinetic energy on W, 18% on O (13% on O2) and 10% on Mg. A mode can be low because its atoms are heavy, so these shares needn't show which atom is held most loosely.", "A separate calculation of its harmonic spectrum, by frozen waves, found no imaginary mode at its own wavevectors.", "The remaining notes are on the crystal's structure and ground state.", "The crystal lies 81 meV per atom above another structure of this formula, a measured one (COD 9013903) in space group P2/c."]}, "run_times": {"this_property": ["Drawing of randomly displaced supercells: 2 s on 4 vCPUs (AMD EPYC).", "r²SCAN+rVV10 single point, 82 runs: from 4 s (48 atoms, 2×2×2 k-mesh) to 22 s (60 atoms, 12 k-points) on 16 vCPUs, summing to 13 min.", "r²SCAN+rVV10 single point, 40 runs: from 11 s (36 atoms, 9 k-points) to 19 s (36 atoms, 12 k-points) on 4 vCPUs (AMD EPYC), summing to 10 min.", "r²SCAN DFPT permittivity and Born charges with their ground state (12 atoms, 60 k-points, further k-points of its own for the field's response): 9 s on 16 vCPUs (AMD EPYC).", "phono3py and FourPhonon, phonon Boltzmann transport with three-phonon scattering and randomly sampled four-phonon processes, after a fit of force constants to given forces (12 atoms, 770 three-phonon q-points): 6.2 min on 16 vCPUs (AMD EPYC).", "Together these used 5.8 vCPU-hours."]}}